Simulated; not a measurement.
{"formula": "Nb3Os", "space_group": "Pm-3n", "property": "electric field gradients and quadrupole couplings", "method": {"name": "r²SCAN", "program": "dft", "known_error": "In our tests on 74 crystals, 83 quadrupole couplings of various elements lay typically 10% from the measured ones, and within 25% four times in five, though small ones can be far off."}, "notes": ["The gradients are for atoms at rest. Vzz is the tensor's principal value of largest size. A coupling is the size of eQVzz/h, for the isotope's tabulated quadrupole moment Q (Stone, IAEA, INDC(NDS)-0833, 2021).", "Spin–orbit coupling is left out, which can move the gradients at and beside Os. In our tests it moved some heavy elements' by next to nothing, and Bi's in Bi₂Se₃ by over half."], "values": {"sites": {"Nb": {"Vzz_1e21_V_per_m2": 11.6, "asymmetry": 0.0, "Vzz_axis": "along ⟨100⟩ (towards a neighbouring Nb)", "isotope": "93Nb", "quadrupole_coupling_size_MHz": 90.0, "highest_NQR_line_MHz": 15.0}, "Os": {"Vzz_1e21_V_per_m2": 0.0}}}, "structure": {"cell": {"a": 5.147}, "sites": [["Nb", "6c", 0.25, 0, 0.5], ["Os", "2a", 0, 0, 0]], "relaxed_in": "r²SCAN", "starting_structure": "a measured one from the Crystallography Open Database"}, "ground_state": {"method": "r²SCAN", "program": "dft", "energy_above_hull_meV_per_atom": 0, "magnetic_order": "none"}, "notes_on_the_results": {"notes": ["Among the atoms of Nb, Vzz lies along 3 different directions.", "By Löwdin's projections, Nb's d orbitals hold 4.31 electrons, and dxy + dx²−y² − (dxz + dyz)/2 − dz² is −0.33, with z along the axis of Vzz. These counts move charge from anions to cations, so they compare only between sites with like neighbours, and to about 0.03 electron. A positive imbalance makes Vzz more positive, but uneven p orbitals, which aren't counted, often outweigh it."]}, "run_times": {"this_property": ["r²SCAN single point with electric field gradients, 2 runs (8 atoms): 11 s (2,916 k-points) and 11 s (1,372 k-points) on 4 vCPUs (AMD EPYC).", "r²SCAN single point (8 atoms, 686 k-points): 8 s on 4 vCPUs (AMD EPYC).", "Together these used 2.0 vCPU-minutes."]}}